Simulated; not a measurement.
{"formula": "NaSmTiO4", "space_group": "P4/nmm", "property": "orbital make-up of the electronic states", "method": {"name": "r²SCAN, with Löwdin's projections of the states", "program": "our DFT code", "known_error": "In our tests on 61 crystals, our DFT code and VASP agreed within 0.05 eV on a centre and 1 point on a share nine times in ten, but another choice of orbitals often changes a share by 10 to 60% of itself, and typically moves a centre by 0.1 eV, or by 0.3 for an early metal's d and 0.7 for a metal's p."}, "notes": ["Our DFT code projects the states on free atoms' orbitals, made orthogonal by Löwdin's method, and our own script averages over energy, so counts and shares are approximate.", "A shell's centre is the mean energy of the middle 80% of its filled states, over all its element's atoms, and its marks are the means around their 10% and 90% points. Its count includes its share of the bonds, so a formally empty shell has one too.", "What a shell has below the lowest energy that is counted, as in the 2s bands of N, O and F, is left out, so its count can be short.", "Energies are from the valence-band top, and states are counted down to −12 eV. A shell may have gaps between its marks, so its centre is a mean and needn't be a level. Weight in a distant band can pull a mark far out, and the centre too.", "The shares of the highest filled and the lowest empty state are means over any states that are degenerate with them. Those within 0.3 eV can differ, since a flatter band nearby can outweigh that state.", "The rest of the states lies in shells that aren't named, such as most elements' outer s, or in no orbital, as between the atoms. Most metals' empty p shells aren't projected on, so their neighbours' counts and shares take in part of that weight.", "The d shell of Sm is wide enough to take in part of the neighbours' states, so its weight in the filled states can be too high.", "The remaining notes are on the crystal's structure and ground state.", "Sm is calculated as trivalent, with its 4f electrons held in the core, so their moment and levels are left out. Its PAW file is pslibrary's, regenerated with an added f projector that was set by agreement with VASP.", "Sm's empty 4f level may really lie below the conduction band, and narrow the gap.", "The gap in r²SCAN is usually too narrow, unless a real 4f level lies inside it."], "values": {"filled_shells": {"Sm 5d": {"electrons_per_atom": 1.2, "centre_eV": -2.17, "lower_mark_eV": -3.9, "upper_mark_eV": -0.7}, "Ti 3d": {"electrons_per_atom": 2.0, "centre_eV": -3.15, "lower_mark_eV": -4.2, "upper_mark_eV": -1.5}, "O 2p": {"electrons_per_atom": 4.9, "centre_eV": -1.96, "lower_mark_eV": -3.9, "upper_mark_eV": -0.4}}, "shares_within_0.3_eV_of_the_valence_band_top_percent": {"O 2p": 94, "Sm 5d": 2, "Ti 3d": 1, "the rest": 3}, "shares_within_0.3_eV_of_the_conduction_band_bottom_percent": {"Ti 3d": 95, "O 2p": 3, "Sm 5d": 2}, "shares_of_the_highest_filled_state_percent": {"O 2p": 92, "Sm 5d": 3, "Ti 3d": 1, "the rest": 5}, "shares_of_the_lowest_empty_state_percent": {"Ti 3d": 98, "Sm 5d": 2}}, "structure": {"origin_choice": 2, "cell": {"a": 3.703, "c": 12.916}, "sites": [["Na", "2c", 0.25, 0.25, 0.0824], ["Sm", "2c", 0.25, 0.25, 0.3927], ["Ti", "2c", 0.25, 0.25, 0.7698], ["O", "2c", 0.25, 0.25, 0.5687], ["O", "2c", 0.25, 0.25, 0.9053], ["O", "4f", 0.75, 0.25, 0.2687]], "relaxed_in": "r²SCAN", "starting_structure": "a calculated one from the Materials Project"}, "ground_state": {"method": "r²SCAN", "program": "our DFT code", "energy_above_hull_meV_per_atom": 9, "magnetic_order_without_4f_moments": "none"}, "run_times": {"this_property": ["Our DFT code, r²SCAN single point with density of states (14 atoms, 147 k-points, 1,125-point k-mesh for the density of states): 12 s on 16 vCPUs (AMD EPYC)."]}}